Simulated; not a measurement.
{"formula": "Sr2PdPt4Si3", "space_group": "P-4m2", "property": "electric field gradients and quadrupole couplings", "method": {"name": "r²SCAN", "program": "our DFT code", "known_error": "These runs use's own PAW data, which differ from the ground state's."}, "notes": ["The gradients are for atoms at rest. Vzz is the tensor's principal value of largest size. A coupling is the size of eQVzz/h, for the isotope's tabulated quadrupole moment Q (Stone, IAEA, INDC(NDS)-0833, 2021). A site's number counts its element's sites in the structure's order.", "Spin–orbit coupling is left out, which can move the gradients at and beside Pt. In our tests it moved some heavy elements' by next to nothing, and Bi's in Bi₂Se₃ by over half."], "caution": "Some of these results are doubtful; see the notes after them.", "structure": {"cell": {"a": 4.315, "c": 10.08}, "sites": [["Sr", "2g", 0, 0.5, 0.2438], ["Pd", "1a", 0, 0, 0], ["Pt", "1c", 0.5, 0.5, 0.5], ["Pt", "1d", 0, 0, 0.5], ["Pt", "2g", 0, 0.5, 0.8528], ["Si", "1b", 0.5, 0.5, 0], ["Si", "2g", 0, 0.5, 0.6199]], "relaxed_in": "r²SCAN", "starting_structure": "a calculated one from the Alexandria database"}, "values": {"sites": {"Sr": {"Vzz_1e21_V_per_m2": 2.54, "asymmetry": 0.08, "isotope": "87Sr", "quadrupole_coupling_size_MHz": 18.8, "highest_NQR_line_MHz": 3.13}, "Pd": {"Vzz_1e21_V_per_m2": -0.32, "asymmetry": 0.0, "isotope": "105Pd", "quadrupole_coupling_size_MHz": 5.12, "highest_NQR_line_MHz": 1.54}, "Pt1": {"Vzz_1e21_V_per_m2": 12.0, "asymmetry": 0.0, "Vzz_axis": "along c"}, "Pt2": {"Vzz_1e21_V_per_m2": 14.7, "asymmetry": 0.0, "Vzz_axis": "along c"}, "Pt3": {"Vzz_1e21_V_per_m2": -9.67, "asymmetry": 0.49, "Vzz_axis": "along c (towards a neighbouring Si)"}, "Si1": {"Vzz_1e21_V_per_m2": -1.88, "asymmetry": 0.0}, "Si2": {"Vzz_1e21_V_per_m2": -2.24, "asymmetry": 0.16}}}, "ground_state": {"method": "r²SCAN", "program": "our DFT code", "energy_above_hull_meV_per_atom": 109, "magnetic_order": "none"}, "notes_on_the_results": {"notes": ["By Löwdin's projections in our DFT code, Pt1's d orbitals hold 9.00 electrons, and dxy + dx²−y² − (dxz + dyz)/2 − dz² is −0.08, with z along the axis of Vzz; Pt2's d orbitals hold 9.01 electrons, and dxy + dx²−y² − (dxz + dyz)/2 − dz² is −0.08, with z along the axis of Vzz; Pt3's d orbitals hold 9.02 electrons, and dxy + dx²−y² − (dxz + dyz)/2 − dz² is +0.13, with z along the axis of Vzz. These counts move charge from anions to cations, so they compare only between sites with like neighbours, and to about 0.03 electron. A positive imbalance makes Vzz more positive, but uneven p orbitals, which aren't counted, often outweigh it.", "The gradient at Pd, Pt1, Pt2 and Pt3 is what is left of large parts that cancel. In our repeats of gradients over 0.3 × 10²¹ V/m² that passed our other checks, our DFT code's and VASP's sizes differed by over a quarter at 3 of 36 sites of Pd.", "At Sr, Pd, Si1 and Si2, a coarser mesh of k-points may change the gradient by up to a quarter, or by 0.04 × 10²¹ V/m² where it is small.", "We haven't compared a gradient at Pt1, Pt2 and Pt3 with measurement, so the known error doesn't cover it."]}, "run_times": {"this_property": ["Our DFT code, r²SCAN single point with electric field gradients (10 atoms, 2,250 k-points): 2.5 min on 4 vCPUs (Intel Xeon).", "Our DFT code, r²SCAN single point with electric field gradients on a coarser k-mesh as a check (10 atoms, 968 k-points): 71 s on 4 vCPUs (Intel Xeon).", "Our DFT code, r²SCAN single point (10 atoms, 486 k-points): 29 s on 4 vCPUs (AMD EPYC).", "Together these used 16 vCPU-minutes."]}}